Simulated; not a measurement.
{"formula": "In7GaO12", "space_group": "C2/c", "property": "core-level shift in X-ray photoemission", "of": {"line": "Ga 2p", "reference": "gallium, in space group 64"}, "method": {"name": "r²SCAN without spin–orbit coupling, with a core electron taken out of one atom in a supercell of 40 atoms, and the valence electrons relaxed (ΔSCF). Our own script subtracts the reference crystal's result", "program": "VASP 6.6.1, with our DFT code and pydefect 0.10.1 for a charged supercell's images", "known_error": "In our tests on 16 lines of oxides with a gap, 11 shifts were 0.4 to 1.5 eV above the measured ones, by 1.1 on average, and the others, which were Ti's and those of the narrow-gap Bi₂O₂Se, were up to 0.8 below them."}, "notes": ["The hole leaves the supercell charged. The screening part includes a correction of +0.61 eV for its periodic images, with the electrons' permittivity of 4.3 that our DFT code gives in r²SCAN.", "Counted from the valence band's top, as the known error's measurements of such crystals are too, a shift tells as much of that top as of the atom's charge. Counted from the Fermi level, as most spectra are, the line would lie higher by up to that top's real distance from the conduction band. The top is r²SCAN's, whose error differs between kinds of state, so a small shift between two crystals with unlike tops may be the functional's.", "A positive shift is a higher binding energy than the reference's. The initial-state part is from the level's depth in the ground state, and the screening part is positive where the hole is screened less well than in the reference. Satellites, vibrations and surfaces are left out.", "The level's depth is from the crystal's own cell, and the screening part from two runs of the supercell with the same settings, with the hole and without. There the hole's atom is a species of its own, and the others may have softer PAW files.", "The reference was calculated at its measured structure.", "The remaining notes are on the crystal's structure and ground state.", "The gap of an oxide of Zn, Cd, In or tetravalent Sn in r²SCAN is often half the real one."], "values": {"binding_energy_from_the_valence_band_top_eV": 1115.27, "binding_energy_shift_eV": -1.13, "initial_state_part_eV": -3.17, "screening_part_eV": 2.04, "counted_from": "the valence band's top", "reference_counted_from": "the Fermi level"}, "structure": {"cell": {"a": 14.171, "b": 10.045, "c": 10.043, "beta": 134.84}, "sites": [["In", "4a", 0, 0, 0], ["In", "4e", 0, 0.2204, 0.25], ["In", "4e", 0, 0.7093, 0.25], ["In", "8f", 0.2148, 0.2512, 0.7178], ["In", "8f", 0.2446, 0.4973, 0.5299], ["Ga", "4b", 0, 0.5, 0], ["O", "8f", 0.0841, 0.3729, 0.4545], ["O", "8f", 0.098, 0.1341, 0.7419], ["O", "8f", 0.1269, 0.3665, 0.0392], ["O", "8f", 0.1336, 0.4155, 0.7617], ["O", "8f", 0.1346, 0.1396, 0.2293], ["O", "8f", 0.1398, 0.0983, 0.5065]], "relaxed_in": "r²SCAN", "starting_structure": "an ordered model of a disordered alloy, made by putting other elements into a structure from the Materials Project or the Crystallography Open Database and relaxing it with the learned potential PET-OMat"}, "ground_state": {"method": "r²SCAN", "program": "our DFT code", "energy_above_hull_meV_per_atom": 19, "magnetic_order": "none"}, "run_times": {"this_property": ["Our DFT code, r²SCAN DFPT permittivity and Born charges with their ground state (40 atoms, 32 k-points, further k-points of its own for the field's response): 3.4 min on 16 vCPUs (AMD EPYC).", "pydefect, image-charge correction: 2 s on 4 vCPUs (Intel Xeon).", "Its runs, timed or not, include those on its reference."]}}